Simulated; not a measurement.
{"formula": "BaSiO3", "space_group": "R-3m", "property": "electronic permittivity and Born charges", "method": {"name": "HSE06 perturbation theory, with the ions held, on the structure from r²SCAN", "program": "dft", "known_error": "In our tests of HSE06 on 19 crystals without moments, the electronic permittivity was typically 2% from the measured one, and at worst 35% too low."}, "notes": ["Those differ slightly, which adds to the error of any difference between the runs, and can by itself fail a check.", "The indices and the reflectance, at normal incidence, hold well below the gap and above the vibrations, and the polarisability is by Clausius and Mossotti's relation. A single permittivity is a mean over directions, and the single index and the reflectance follow from the mean electronic permittivity. The principal indices are listed lowest first, and the birefringence is their spread.", "Tensors have x along a and y in the plane of a and b, and a Born tensor is that of the atom at its site's listed position, with a row for each direction of the field. An element's sites are numbered in the structure's order.", "The structure's stability wasn't tested in HSE06.", "The remaining notes are on the crystal's structure and ground state.", "A real form can lie above another if it is made at high pressure or temperature. DFT can also misrank two forms, as r²SCAN puts rutile above anatase, and hcp Co above bcc.", "The gap in r²SCAN is typically 20 to 30% too narrow, by our tests."], "caution": "Some of these results are doubtful; see the notes after them.", "structure": {"cell": {"a": 5.552, "c": 19.967}, "sites": [["Ba", "3a", 0, 0, 0], ["Ba", "6c", 0, 0, 0.2135], ["Si", "3b", 0, 0, 0.5], ["Si", "6c", 0, 0, 0.3806], ["O", "9e", 0.5, 0, 0], ["O", "18h", 0.1413, 0.8587, 0.5583]], "relaxed_in": "r²SCAN", "starting_structure": "a calculated one from the Materials Project"}, "values": {"electronic_permittivity": 3.57, "refractive_index": 1.89, "principal_refractive_indices": [1.881, 1.894, 1.894], "birefringence": 0.014, "reflectance_below_the_gap": 0.095, "electronic_polarisability_Å3_per_formula_unit": 6.52, "electronic_permittivity_tensor": [[3.59, 0, 0], [0, 3.59, 0], [0, 0, 3.54]], "born_charges_e": [{"site": "Ba1", "mean": 2.9, "tensor": [[3.03, 0, 0], [0, 3.03, 0], [0, 0, 2.65]]}, {"site": "Ba2", "mean": 2.86, "tensor": [[2.94, 0, 0], [0, 2.94, 0], [0, 0, 2.68]]}, {"site": "Si1", "mean": 3.47, "tensor": [[3.11, 0, 0], [0, 3.11, 0], [0, 0, 4.21]]}, {"site": "Si2", "mean": 4.01, "tensor": [[3.9, 0, 0], [0, 3.9, 0], [0, 0, 4.24]]}, {"site": "O1", "mean": -2.37, "tensor": [[-1.88, 0, 0], [0, -3.04, 0.67], [0, 0.75, -2.21]]}, {"site": "O2", "mean": -2.16, "tensor": [[-2.15, 0.14, -0.03], [0.14, -1.99, 0.02], [0.01, -0.01, -2.35]]}]}, "measured": ["Measured on BaSiO3 (P212121): refractive index 1.67.", "Measured on BaSiO3 (amorphous): refractive index 1.646 (at 589 nm)."], "ground_state": {"method": "r²SCAN", "program": "dft", "energy_above_hull_meV_per_atom": 256, "magnetic_order": "none"}, "notes_on_the_results": {"notes": ["The field's k-mesh was a little too coarse. So HSE06's response is corrected by two thirds of the change that r²SCAN shows from that mesh to a converged one, since HSE06's electronic permittivity changed by about that share in our tests. Uncorrected, the mean electronic permittivity is 3.55.", "The remaining notes are on the crystal's structure and ground state.", "The crystal lies 256 meV per atom above another structure of this formula, one from the Materials Project in space group C2/c."]}, "run_times": {"this_property": ["HSE06 single point (15 atoms, 16 k-points): 9 s on 16 vCPUs (AMD EPYC).", "HSE06 DFPT permittivity and Born charges with their ground state (15 atoms, 16 k-points): 1.8 min on 16 vCPUs (AMD EPYC).", "r²SCAN DFPT permittivity and Born charges with their ground state (15 atoms, 16 k-points): 38 s on 4 vCPUs (AMD EPYC).", "r²SCAN DFPT permittivity and Born charges with their ground state (15 atoms, 4×4×4 k-mesh, further k-points of its own for the field's response): 9 s on 16 vCPUs (AMD EPYC).", "Together these used 35 vCPU-minutes."]}}